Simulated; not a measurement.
{"formula": "AgPt(SO4)2", "space_group": "C2/m", "property": "magnetic ordering temperature, exchange couplings and magnons", "method": {"name": "r²SCAN fit to collinear orders' energies, with a classical Monte Carlo", "program": "The DFT code and UppASD 6.0.2", "known_error": "On insulators in our tests, it came within a quarter of the measured ordering temperature for 8 of 17, and was mostly too high."}, "notes": ["The couplings are from the energies of collinear orders, with the relaxed crystal held. 10 runs were made, in cells of up to 24 atoms. The k-meshes have 30 to 36 points.", "The magnons are from linear spin-wave theory without anisotropy.", "The Curie–Weiss temperature is much rougher than an ordering temperature, and can have the wrong sign where couplings compete.", "A coupling's neighbours are the number of such pairs that an atom of its first site has, on average.", "With the same couplings, quantum spins S would have mean-field and Curie–Weiss temperatures (S + 1)/S times as large as these classical ones.", "The values leave out spin–orbit coupling.", "The remaining notes are on the crystal's structure and ground state.", "The magnetic orders were compared without spin–orbit coupling, which is strong on Pt, and can change which is lowest.", "r²SCAN can choose the wrong magnetic order, or give one to a crystal that really has none."], "caution": "Some of these results are doubtful; see the notes after them.", "structure": {"cell": {"a": 8.401, "b": 5.118, "c": 7.344, "beta": 92.7}, "sites": [["Ag", "2a", 0, 0, 0], ["Pt", "2c", 0, 0, 0.5], ["S", "4i", 0.3643, 0, 0.2839], ["O", "4i", 0.2816, 0, 0.1075], ["O", "4i", 0.2702, 0, 0.4447], ["O", "8j", 0.0253, 0.2611, 0.7091]], "relaxed_in": "r²SCAN", "starting_structure": "a calculated one, made by putting other elements into a structure from the Materials Project or the Crystallography Open Database and relaxing it with the learned potential PET-OMat"}, "values": {"neel_temperature_K": 10, "mean_field_temperature_K": 24, "curie_weiss_temperature_K": -39, "model_keeps_the_order": true, "magnon_bandwidth_meV": 16, "fastest_magnon_speed_km_per_s": 10, "slowest_magnon_speed_km_per_s": 1.4, "mean_spins_with_what_they_induce_μB": {"Pt": 1.0}, "chief_couplings": [{"pair": "Pt–Pt", "distance_Å": 4.92, "neighbours": 4, "spins": "opposed", "J_meV": -2.0}, {"pair": "Pt–Pt", "distance_Å": 5.12, "neighbours": 2, "spins": "parallel", "J_meV": -0.98}, {"pair": "Pt–Pt", "distance_Å": 7.34, "neighbours": 2, "spins": "opposed", "J_meV": -0.06}, {"pair": "Pt–Pt", "distance_Å": 8.67, "neighbours": 4, "spins": "parallel", "J_meV": 0.0}, {"pair": "Pt–Pt", "distance_Å": 8.95, "neighbours": 4, "spins": "opposed", "J_meV": -0.01}]}, "ground_state": {"method": "r²SCAN", "program": "dft", "energy_above_hull_meV_per_atom": 22, "magnetic_order": "antiferromagnetic"}, "notes_on_the_results": {"notes": ["They are fitted to E = −Σ J e·e over pairs of unit vectors, so a positive J favours parallel spins. There are 5 couplings, out to 9.0 Å, which take in those of longer bonds. The fit has no separate term for 2 bonds within that reach. They have as many terms as there are energies, so nothing tests the fit.", "All of one atom's couplings add up to: Pt +6.22 meV. In such a sum each counts as positive where it favours this order. In the model, parallel spins lie 8.2 meV per spin above this order, with the structure held.", "In the model this order is stable against every small turn, so no spiral, canting or other order lies lower.", "The remaining notes are on the crystal's structure and ground state.", "Without a U, the gap in r²SCAN of a compound with moments on an open d shell can be several times too narrow."]}, "run_times": {"this_property": ["r²SCAN single point, 6 runs (24 atoms, spin-polarised): from 8 s (36 k-points) to 13 s (32 k-points) on 16 vCPUs (AMD EPYC), summing to 67 s.", "r²SCAN single point, 4 runs (24 atoms, spin-polarised): from 20 s to 23 s (both of those: 30 k-points) on 4 vCPUs (AMD EPYC), summing to 86 s.", "UppASD, classical Heisenberg Monte Carlo temperature scan with the model's ground state and spin waves (2 spins and 16 couplings per cell, supercells of some thousands of spins): 23 s on 16 vCPUs (AMD EPYC).", "Together these used 30 vCPU-minutes."]}}